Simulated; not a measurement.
{"formula": "YHfPt", "space_group": "Pnma", "property": "electric field gradients and quadrupole couplings", "method": {"name": "r²SCAN", "program": "dft", "known_error": "These runs use's own PAW data, which differ from the ground state's."}, "notes": ["The gradients are for atoms at rest. Vzz is the tensor's principal value of largest size. A coupling is the size of eQVzz/h, for the isotope's tabulated quadrupole moment Q (Stone, IAEA, INDC(NDS)-0833, 2021).", "Spin–orbit coupling is left out, which can move the gradients at and beside Hf and Pt. In our tests it moved some heavy elements' by next to nothing, and Bi's in Bi₂Se₃ by over half.", "We haven't compared a gradient at Pt with measurement, so the known error doesn't cover it."], "caution": "Some of these results are doubtful; see the notes after them.", "structure": {"cell": {"a": 7.141, "b": 4.662, "c": 8.136}, "sites": [["Y", "4c", 0.0188, 0.25, 0.1774], ["Hf", "4c", 0.1437, 0.25, 0.5783], ["Pt", "4c", 0.2738, 0.25, 0.905]], "relaxed_in": "r²SCAN", "starting_structure": "a guess, made by putting other elements into another crystal's structure, and relaxing or resizing it with learned potentials"}, "values": {"sites": {"Y": {"Vzz_1e21_V_per_m2": -2.8, "asymmetry": 0.42}, "Hf": {"Vzz_1e21_V_per_m2": 12.3, "asymmetry": 0.02, "isotope": "177Hf", "quadrupole_coupling_size_MHz": 1006, "highest_NQR_line_MHz": 216}, "Pt": {"Vzz_1e21_V_per_m2": 26.4, "asymmetry": 0.08, "Vzz_axis": "at 22° to its shortest bond (to Hf)"}}}, "ground_state": {"method": "r²SCAN", "program": "dft", "energy_above_hull_meV_per_atom": 0, "magnetic_order": "none"}, "notes_on_the_results": {"notes": ["Among the atoms of Pt, Vzz lies along 2 different directions.", "By Löwdin's projections in the DFT code, Pt's d orbitals hold 8.82 electrons, and dxy + dx²−y² − (dxz + dyz)/2 − dz² is −0.01, with z along the axis of Vzz. These counts move charge from anions to cations, so they compare only between sites with like neighbours, and to about 0.03 electron. A positive imbalance makes Vzz more positive, but uneven p orbitals, which aren't counted, often outweigh it.", "The gradient at Pt is what is left of large parts that cancel.", "At Y and Hf, a coarser mesh of k-points may change the gradient by up to a quarter, or by 0.04 × 10²¹ V/m² where it is small.", "The remaining notes are on the crystal's structure and ground state.", "Learned potentials relaxed some other structures of this formula and put them higher, and DFT didn't calculate them, so one may still be lower."]}, "run_times": {"this_property": ["r²SCAN single point with electric field gradients (12 atoms, 672 k-points): 50 s on 4 vCPUs (AMD EPYC).", "r²SCAN single point with electric field gradients on a coarser k-mesh as a check (12 atoms, 320 k-points): 95 s on 4 vCPUs (Intel Xeon).", "r²SCAN single point (12 atoms, 320 k-points): 71 s on 4 vCPUs (AMD EPYC).", "Together these used 14 vCPU-minutes."]}}